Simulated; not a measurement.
{"property": "migration barrier of a dopant or an impurity", "host": "ZnTe", "host_structure": "zinc-blende", "guest": "N", "defect": "interstitial N", "charge": 0, "unpaired_electrons": 1, "choice_of_charge": "A rough first look in r²SCAN tried the charges +3, +1, 0 and −1. This one was taken as the lowest of those over part of the gap. It needn't be the stable one at a given Fermi level.", "definition": "The highest point of the lowest path that was found on which the guest can travel without end in at least one direction, counted from the defect's lowest form (a form is a relaxed local minimum), at a fixed charge and spin. As for diffusion in equilibrium, the path needn't pass through that form, though a guest that starts there has to get out of it first. The guest may take a host atom's site while that atom stays beside it (within 3.3 Å for the lowest form, unless the path has a lower one, and about 4.7 Å on the way, or 0.3 Å more in the larger cell). It leaves out the energy to form the defect, and any trapping at others.", "method": "Plane-wave PAW DFT in our DFT code, on the host's r²SCAN lattice, with the supercell fixed and all atoms free. Forms were relaxed from many starts and joined by climbing-image elastic bands, in r²SCAN at 420 eV, in 64 sites with 2×2×2 k-points. The search then went on from its low forms and hops in 128 sites with one mean-value k-point. In all it took 90 relaxations and 64 bands in r²SCAN. r²SCAN's barrier is from single points on the deciding structures, at 520 eV with 2×2×2 k-points. HSE06's adds to each of those the change from r²SCAN to HSE06 in the 64-site cell, where both relaxed the forms and the bands. HSE06 had no search of its own. The number of unpaired electrons was held, and a path on which it changes could be lower. There is no zero-point, thermal, spin–orbit or added dispersion term.", "known_errors": "Against measured barriers of interstitials, r²SCAN missed 13 in covalent semiconductors, mostly silicon, by 0.11 eV on average (at worst 0.75 too low); 5 of H, Li and He in TiO₂, SnO₂ and In₂O₃ by 0.42 eV on average (at worst 1.15 too low); and 10 loosely measured ones, most in nitrides, by 0.43 eV on average (at worst 1.15 too low). HSE06 did about as well. None was of a halogen or in HfO₂, ZrO₂ or Al₂O₃, and a measured barrier can include trapping or be along a harder direction. The search can miss a lower form or path. A second one, with other random starts and twice the effort, moved 3 of 97 barriers by over 0.1 eV. VASP, on the same structures, came within 0.02 eV of 18 r²SCAN barriers of closed-shell defects in hosts with a gap, on average, and 0.11 at worst.", "doubts": ["Some of these results are doubtful; see the notes after them."], "migration_barrier_eV": {"r2SCAN": 0.8, "HSE06": 0.88}, "r2SCAN_barrier_is_for_travel": "in all three dimensions", "directions": {"about": "These are r²SCAN's as relaxed, and those by extent count from form A. Directions and planes are in the conventional cell, and stand for their equivalents, which together may span more dimensions than one path does. All but the lowest had a lighter search, and so are upper bounds.", "r2SCAN_barriers_by_extent_of_travel_eV": {"in all three dimensions": 0.69}}, "path": {"about": "Structures and energies here are r²SCAN's as relaxed, before the final single points, and energies count from form A. A letter stands for all of a form's copies by symmetry, and a hop may be taken either way. Up to five of the lowest forms are listed, with those on the path. Other atoms than those named may lie well off their sites. A hop's end can differ from its form's energy, since with few k-points the copies do, and since nearly alike structures count as one form.", "forms": {"A": {"r2SCAN_energy_eV": 0.0, "is": "N between the sites. Nearest to the guest are 2 Zn at 1.94 to 1.96 Å and 1 Te at 2.02 Å."}, "B": {"r2SCAN_energy_eV": 0.07, "is": "N between the sites. Nearest to the guest are 2 Zn at 1.94 Å and 1 Te at 1.97 Å."}, "C": {"r2SCAN_energy_eV": 0.14, "is": "N between the sites. Nearest to the guest are 2 Zn at 1.94 Å and 1 Te at 1.95 Å."}, "D": {"r2SCAN_energy_eV": 0.19, "is": "N between the sites. Nearest to the guest are 1 Zn at 1.90 Å and 1 Te at 1.99 Å."}, "E": {"r2SCAN_energy_eV": 0.22, "is": "N between the sites. Nearest to the guest are 1 Zn at 1.89 Å and 1 Te at 1.99 Å."}}, "hops": [{"hop": 1, "between": ["A", "D"], "largest_moves": "N by 1.1 Å", "r2SCAN_energies_along_it_eV": [0.01, 0.11, 0.24, 0.24, 0.25]}, {"hop": 2, "between": ["D", "D"], "largest_moves": "N by 1.3 Å", "r2SCAN_energies_along_it_eV": [0.19, 0.21, 0.34, 0.69, 0.47, 0.25, 0.21, 0.19], "is_the_highest": true}, {"hop": 3, "between": ["A", "A"], "largest_moves": "Te by 1.0 Å", "r2SCAN_energies_along_it_eV": [0.01, 0.03, 0.07, 0.03, 0.01]}], "a_sequence_of_hops_that_repeats": [1, 2, 1, 3], "at_the_highest_saddle": "Nearest to the guest are 1 Zn at 1.90 Å and 2 Te at 2.26 Å."}, "r2SCAN_as_relaxed_by_sites_in_the_supercell_eV": {"64": 0.8, "128": 0.69, "64, for the larger cell's form and saddle": 0.8}, "structures": {"about": "The cells are the host's r²SCAN ones. The atoms are those within 4.5 Å of the guest, in Å from it, as r²SCAN relaxed them. The saddle needn't lie beside the lowest form.", "space_group": "F-43m (216)", "conventional_cell_ang": [[6.114, 0.0, 0.0], [0.0, 6.114, 0.0], [0.0, 0.0, 6.114]], "supercell_ang": [[0.0, 12.227, 12.227], [12.227, 0.0, 12.227], [12.227, 12.227, 0.0]], "lowest_form": ["N 0.00 0.00 0.00", "Zn 1.35 0.50 1.30", "Zn -1.25 0.80 -1.28", "Te -0.38 -1.92 -0.48", "Te -0.08 1.94 3.00", "Te 3.04 1.92 -0.13", "Te -3.16 1.97 -0.01", "Te 0.03 1.95 -3.20", "Zn -1.65 -2.98 1.59", "Zn 1.69 -2.98 -1.71", "Zn -1.60 3.49 1.50", "Zn 1.55 3.47 -1.65", "Te 2.88 -1.14 2.82", "Te -3.06 -1.22 2.95", "Te -3.02 -1.03 -3.06"], "highest_saddle": ["N 0.00 0.00 0.00", "Zn 1.85 -0.30 0.30", "Te -0.37 1.13 1.93", "Te -0.37 -1.93 -1.13", "Zn -1.79 -0.39 -2.70", "Zn -1.79 2.70 0.39", "Te 3.12 1.27 -1.27", "Te -3.28 1.14 -1.14", "Zn -1.80 -0.42 3.48", "Zn -1.80 -3.48 0.42", "Zn 1.34 2.65 -2.65", "Te 2.96 -1.93 1.93", "Te -3.30 -1.93 1.93", "Te -0.19 1.12 -4.17", "Te -0.19 4.17 -1.12", "Zn 1.31 2.61 3.40", "Zn 1.32 -3.40 -2.61"]}, "notes_on_the_results": {"doubts": ["The search reached its limit of time before it had tried every likely hop, so a lower path is likelier than usual."]}, "warnings_in_any_run_including_those_set_aside": {"cutoff_below_recommended": "The cutoff of 420 eV is below the recommended 500 eV.", "lost_moment": "An atom or the cell lost its initial magnetic moment.", "changed_spin": "The magnetic moment of an atom or the cell changed by 0.3 Bohr magnetons between two SCF runs.", "unstable_start": "The SCF energy dropped by 0.325 eV from the starting state, which is more than expected.", "barrier_in_doubt": "The path is highest at an end point, so it has no barrier, to the accuracy of force_tolerance.", "neb_end_point": "The last end point is at least 0.007 eV higher than another geometry on the same side of the energy maximum, so the barrier from this end point is underestimated.", "neb_electronic_states": "The barrier may be based on energies from two different electronic states."}, "run_times": ["a first look at one charge, with several r²SCAN relaxations side by side, in our DFT code (65 atoms): 3,759 s on 16 vCPUs (AMD EPYC).", "a stretch of the search, which is many r²SCAN relaxations and elastic bands, in our DFT code, 10 runs (65 to 129 atoms): 2,971 to 7,466 s each on 32 vCPUs (AMD EPYC).", "r²SCAN single point, in our DFT code, 2 runs (65 atoms): 92 to 156 s each on 16 vCPUs (AMD EPYC).", "r²SCAN single point, at the higher cutoff and on the finer mesh, in our DFT code, 5 runs (129 atoms): 386 to 483 s each on 16 vCPUs (AMD EPYC).", "relaxations in r²SCAN and then in HSE06, in our DFT code, 3 runs (65 atoms): 1,260 to 1,606 s each on 16 vCPUs (AMD EPYC).", "elastic bands in r²SCAN and then in HSE06, with their ends' relaxations, in our DFT code, 2 runs (65 atoms): 2,770 to 2,833 s each on 32 vCPUs (AMD EPYC).", "HSE06 single point, in our DFT code (65 atoms): 718 s on 16 vCPUs (AMD EPYC)."]}